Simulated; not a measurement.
{"formula": "CsAgPb2Cl6", "space_group": "P1", "property": "refractive index and optical absorption", "method": {"name": "r²SCAN+rVV10 by independent particles, moved to HSE06's gap, without excitons, local fields, phonons or spin–orbit coupling", "program": "dft", "known_error": "In our tests on 54 crystals with direct gaps over 1.2 eV, it missed the refractive index measured below the gap by 3% on average, while Abbe numbers were about a quarter too high, and absorption near the edge was often only half the measured."}, "notes": ["If p, d or f levels of Pb form a band edge, spin–orbit coupling mixes them, which can shrink the spread between polarisations.", "The onsets share the error of HSE06's gap. In our tests on 56 compounds of Tl, Pb or Bi, HSE06 without spin–orbit coupling missed the measured gap by 0.5 eV on average, and was usually too wide.", "If this is a halide perovskite, its gap with the coupling is far too narrow: in our tests by 0.5 eV with germanium, and in static cubic cells by 1.1 to 2.1 with tin and 1.5 with lead.", "The remaining notes are on the crystal's structure and ground state.", "r²SCAN+rVV10 puts Cu's and Ag's filled d levels too high, so such a compound's gap is typically 1 to 2 eV too narrow, and can close.", "With spin–orbit coupling a gap in r²SCAN+rVV10 is usually too narrow, so it needn't be nearer the real one than the gap without."], "caution": "Some of these results are doubtful; see the notes after them.", "values": {"refractive_index_at_long_wavelengths": 1.96, "electronic_permittivity": 3.84, "refractive_index_at_589_nm": 2.03, "refractive_index_at_589_nm_by_polarisation": {"at 31° from b": 2.0, "at 22° from a": 2.04, "at 37° from c": 2.06}, "birefringence_at_long_wavelengths": 0.051, "birefringence_at_589_nm": 0.062, "abbe_number": 18, "onset_of_direct_absorption_at_1_per_μm_eV": 3.88, "onset_above_band_gap_eV": 0.17, "onset_of_direct_absorption_at_10_per_μm_eV": 4.16, "direct_absorption_at_589_nm_per_μm": 0, "efficiency_of_an_ideal_solar_cell_0.5_μm_thick_by_direct_absorption_percent": 0.1}, "structure": {"cell": {"a": 7.443, "b": 7.199, "c": 7.643, "alpha": 64.84, "beta": 64.96, "gamma": 60.14}, "sites": [["Cs", "1a", 0, 0, 0], ["Ag", "1a", 0.466, 0.5513, 0.4246], ["Pb", "1a", 0.2025, 0.2475, 0.3062], ["Pb", "1a", 0.7143, 0.7484, 0.7741], ["Cl", "1a", 0.0409, 0.4734, 0.9706], ["Cl", "1a", 0.0722, 0.8716, 0.4807], ["Cl", "1a", 0.4064, 0.1564, 0.5971], ["Cl", "1a", 0.4658, 0.5042, 0.0914], ["Cl", "1a", 0.5427, 0.9395, 0.1055], ["Cl", "1a", 0.7671, 0.4641, 0.5648]], "relaxed_in": "r²SCAN+rVV10", "starting_structure": "a calculated one from the Alexandria database"}, "ground_state": {"method": "r²SCAN+rVV10", "program": "dft", "energy_above_hull_meV_per_atom": 77, "magnetic_order": "none"}, "notes_on_the_results": {"notes": ["Every transition is moved up by 0.54 eV, which makes the least direct gap 3.81 eV, as in HSE06. The band gap in HSE06 is 3.71 eV, and without phonons nothing is absorbed between the two.", "The transition across r²SCAN+rVV10's least direct gap, at Γ, is allowed: its Kane energy 2|p|²/m is 1.51 eV, as a mean over polarisations.", "Some polarisation reaches 1 per μm at 3.82 eV, and at 3.94 eV all of them do, a spread of 0.11 eV. The first polarisation lies at 10° from c and the last at 37° from b, 81° apart.", "Up to 11 eV, the mean ε₂, smoothed by 0.1 eV, has peaks of 4.2 at 6.3 eV and 3.1 at 9.5 eV.", "Spin–orbit coupling, which is left out, narrows the least direct gap by 0.96 eV, and may move the onsets by as much. A solar cell's efficiency could be far from this one."]}, "run_times": {"this_property": ["HSE06 single point with band energies (10 atoms, 3×3×3 k-mesh, bands at 8 k-points): 36 s on 16 vCPUs (Intel Xeon).", "r²SCAN+rVV10 single point with independent-particle optics (10 atoms, 60 k-points, 104 bands, k·p interpolation between the k-points): 2.5 min on 4 vCPUs (Intel Xeon).", "r²SCAN+rVV10 single point with independent-particle optics (10 atoms, 60 k-points, 1 k-point for the optics, 23 empty bands): 1.9 min on 4 vCPUs (Intel Xeon).", "Together these used 27 vCPU-minutes."]}}